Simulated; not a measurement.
{"formula": "Sc2Zn7", "space_group": "Cmcm", "property": "electric field gradients and quadrupole couplings", "method": {"name": "r²SCAN", "program": "dft", "known_error": "In our tests on 74 crystals, 83 quadrupole couplings of various elements lay typically 10% from the measured ones, and within 25% four times in five, though small ones can be far off."}, "notes": ["The gradients are for atoms at rest. Vzz is the tensor's principal value of largest size. A coupling is the size of eQVzz/h, for the isotope's tabulated quadrupole moment Q (Stone, IAEA, INDC(NDS)-0833, 2021). A site's number counts its element's sites in the structure's order."], "caution": "Some of these results are doubtful; see the notes after them.", "structure": {"cell": {"a": 8.589, "b": 5.091, "c": 12.888}, "sites": [["Sc", "8f", 0, 0.1613, 0.1227], ["Zn", "4c", 0, 0.6627, 0.25], ["Zn", "8g", 0.2489, 0.4132, 0.25], ["Zn", "16h", 0.1615, 0.3315, 0.5749]], "relaxed_in": "r²SCAN", "starting_structure": "a guess, made by putting other elements into another crystal's structure, and relaxing or resizing it with learned potentials"}, "values": {"sites": {"Sc": {"Vzz_1e21_V_per_m2": -1.01, "asymmetry": 0.15, "Vzz_axis": "along c (towards a neighbouring Sc)", "isotope": "45Sc", "quadrupole_coupling_size_MHz": 5.38, "highest_NQR_line_MHz": 1.15}, "Zn1": {"Vzz_1e21_V_per_m2": -4.25, "asymmetry": 0.51, "isotope": "67Zn", "quadrupole_coupling_size_MHz": 12.5, "highest_NQR_line_MHz": 3.6}, "Zn2": {"Vzz_1e21_V_per_m2": -3.82, "asymmetry": 0.17, "isotope": "67Zn", "quadrupole_coupling_size_MHz": 11.3, "highest_NQR_line_MHz": 3.36}, "Zn3": {"Vzz_1e21_V_per_m2": -1.65, "asymmetry": 0.37, "isotope": "67Zn", "quadrupole_coupling_size_MHz": 4.87, "highest_NQR_line_MHz": 1.42}}}, "ground_state": {"method": "r²SCAN", "program": "dft", "energy_above_hull_meV_per_atom": 5, "magnetic_order": "none"}, "notes_on_the_results": {"notes": ["Among the atoms of Sc, Vzz lies along 2 different directions.", "At Zn1, Zn2 and Zn3, a coarser mesh of k-points may change the gradient by up to a quarter, or by 0.04 × 10²¹ V/m² where it is small."]}, "run_times": {"this_property": ["r²SCAN single point with electric field gradients, 2 runs (18 atoms): 14 s (384 k-points) and 28 s (672 k-points) on 16 vCPUs (AMD EPYC)."]}}